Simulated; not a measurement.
{"formula": "KAuPuSe3", "space_group": "Cmcm", "property": "refractive index and optical absorption", "method": {"name": "r²SCAN+rVV10 by independent particles, moved to HSE06's gap, without excitons, local fields, phonons or spin–orbit coupling", "program": "dft", "known_error": "We have no test on magnets, and in our tests on 54 other crystals with direct gaps over 1.2 eV, it missed the refractive index measured below the gap by 3% on average."}, "notes": ["In a magnet one shift for all transitions is crude, and those within an ion's own shell, which colour many such crystals, are missing. With Pu, spin–orbit coupling could lower the edge by anything from almost nothing to about 1.2 eV, and no value from this spectrum is corrected for that. If p, d or f levels of Au and Pu form a band edge, spin–orbit coupling mixes them, which can brighten a weak or forbidden transition, though not one that parity forbids, and can shrink the spread between polarisations. r²SCAN+rVV10 misplaces the f levels of Pu, so the transitions from or to them are unreliable.", "Spin–orbit coupling, which is left out, splits a partly filled f shell, and may change the gap and this spectrum markedly.", "The onsets share the error of HSE06's gap. We have no test on such magnets, and in our tests on four magnetic dioxides of actinides HSE06 missed the measured gap by 0.3 eV on average.", "The remaining notes are on the crystal's structure and ground state.", "A partly filled 5f shell has several states in r²SCAN, and a calculation can end in one that is up to 0.1 eV per atom above the lowest, with another gap and another ranking of the magnetic orders.", "r²SCAN puts the filled 5f levels of plutonium too high and the empty ones too low, so the real gap may be much wider than r²SCAN's.", "r²SCAN+rVV10 can choose the wrong magnetic order, or give one to a crystal that really has none."], "caution": "Some of these results are doubtful; see the notes after them.", "structure": {"cell": {"a": 4.195, "b": 14.262, "c": 10.704}, "sites": [["K", "4c", 0, 0.2505, 0.25], ["Au", "4c", 0, 0.5471, 0.25], ["Pu", "4a", 0, 0, 0], ["Se", "4c", 0, 0.9301, 0.25], ["Se", "8f", 0, 0.3678, 0.542]], "relaxed_in": "r²SCAN+rVV10", "starting_structure": "a calculated one from the Alexandria database"}, "values": {"refractive_index_at_long_wavelengths": 3.16, "electronic_permittivity": 10.2, "refractive_index_at_589_nm": 2.24, "refractive_index_at_589_nm_by_polarisation": {"along a": 2.54, "along b": 2.74, "along c": 1.42}, "birefringence_at_long_wavelengths": 1.006, "birefringence_at_589_nm": 1.321, "abbe_number": null, "onset_of_direct_absorption_at_1_per_μm_eV": 0.83, "onset_above_band_gap_eV": 0.32, "onset_of_direct_absorption_at_10_per_μm_eV": 1.3, "direct_absorption_at_589_nm_per_μm": 14, "efficiency_of_an_ideal_solar_cell_0.5_μm_thick_by_direct_absorption_percent": 11.9}, "ground_state": {"method": "r²SCAN+rVV10", "program": "dft", "energy_above_hull_meV_per_atom": 0, "magnetic_order": "antiferromagnetic", "kind_of_order_is_decided_in_this_method": false}, "notes_on_the_results": {"notes": ["Every transition is moved up by 0.34 eV, which makes the least direct gap 0.76 eV, as in HSE06. The band gap in HSE06 is 0.51 eV, and without phonons nothing is absorbed between the two.", "The transition across r²SCAN+rVV10's least direct gap is forbidden or nearly so: its Kane energy 2|p|²/m is under 0.01 eV. The first transition at that point whose mean Kane energy is 1 eV or more lies 3.04 eV higher.", "Some polarisation reaches 1 per μm at 0.81 eV, and at 1.27 eV all of them do, a spread of 0.45 eV. By axis, it is first reached at 0.81 eV along a, 1.27 eV along b and 0.85 eV along c.", "Up to 8 eV, the mean ε₂, smoothed by 0.1 eV, has peaks of 9.4 at 1.5 eV, 6.6 at 4.0 eV and 7.1 at 4.6 eV.", "Light of 589 nm lies above the direct gap, so the index there is the real part of a complex one, which we haven't tested and which can change fast with the wavelength. The mean index rises by 0.4650 from 656 to 486 nm, for an Abbe number of 2.7, which doesn't count, since the crystal absorbs at or near those wavelengths.", "The mean indices, the absorption, its onsets and the efficiency are from n and k averaged over the three principal polarisations, whose permittivities are the eigenvalues of the complex tensor. The electronic permittivity is the mean of those eigenvalues in the static limit, and so needn't be the mean index squared. At 589 nm the three polarisations have indices of 1.42, 2.54 and 2.74, and coefficients 4πk/λ of 21, 12 and 7.6 per μm. Where the polarisations differ much, a real film or powder can be far from their mean, depending on its grains' size and orientation.", "Sunlight (AM1.5G) offers 66.5 mA/cm² above the band gap of 0.51 eV, of which a film 500 nm thick on a mirror, with no reflection at its front, absorbs 53.2 by direct transitions. With only the radiative loss of a perfect absorber with that gap, a film's efficiency would be 11.9%.", "The remaining notes are on the crystal's structure and ground state.", "The ground state's moments on plutonium are the spins alone, without the orbital moments that spin–orbit coupling brings. The real moments on plutonium, and their order, may be quite different, or they may vanish."]}, "run_times": {"this_property": ["HSE06 single point with band energies, 4 runs (24 atoms, 12 k-points, spin-polarised): from 33 min to 41 min (both of those: bands at 6 k-points) on 32 vCPUs (Intel Xeon), summing to 2.5 h.", "PBEsol+U single point, 2 runs (24 atoms, 6 k-points, spin-polarised): 56 s to 2.6 min each on 4 vCPUs (Intel Xeon).", "PBEsol+U search for the lowest filling of the orbitals (24 atoms, 6 k-points, spin-polarised, light settings): 7.4 min on 4 vCPUs (Intel Xeon).", "r²SCAN+rVV10 single point with independent-particle optics, 2 runs (24 atoms, 72 k-points, spin-polarised): 2.6 min (1 k-point for the optics, 79 empty bands) and 67 min (163 empty bands, k·p interpolation between the k-points) on 16 vCPUs (Intel Xeon).", "Together these used 99 vCPU-hours."]}}